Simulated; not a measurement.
{"formula": "BaMgF4", "space_group": "Cmcm", "property": "relaxed structure and formation energy", "method": {"name": "r²SCAN", "program": "dft", "known_error": "On oxides and halides in our tests, it missed measured formation enthalpies by 0.07 eV per atom and volumes by 1% on average. Its competing phases and elements may have used any of our builds. Put on one zero, their energies agreed within 0.13 meV per atom in nine of ten, but about one magnetic run in fifty ended in another state."}, "notes": ["A learned potential took the relaxation's first steps, and DFT finished it. No distortion of lower symmetry was looked for, except any that an order of spins or orbitals brings, so the crystal may be unstable against one.", "The hull is built from a list of measured and predicted phases of these elements, in the same method. Most of those were relaxed by a learned potential and then loosely by DFT, which in a few left the potential's cell as it was.", "A label such as F1 counts that element's sites, in the structure's order.", "The formation energy is relative to bcc Ba, hcp Mg and F₂ molecules.", "A real form can lie above another if it is made at high pressure or temperature. DFT can also misrank two forms, as r²SCAN puts rutile above anatase, and hcp Co above bcc.", "The gap of a halide in r²SCAN is typically 25 to 35% too narrow, by our tests."], "values": {"formation_energy_eV_per_atom": -4.009, "energy_above_hull_meV_per_atom": 12, "cohesive_energy_eV_per_atom": 5.22, "band_gap_eV": 8.16, "gap_is_direct": true, "least_direct_gap_eV": 8.16, "density_g_per_cm3": 4.63, "volume_Å3_per_atom": 14.2, "magnetic_order": "none", "dimensions_of_bonding": 3, "is_polar": false, "nearest_neighbours_Å": {"Mg–F": 1.93, "Ba–F": 2.64}, "neighbours": {"Ba": "13 F at 2.64 to 3.25 Å", "Mg": "6 F (2 at 1.93, 2 at 1.94 and 2 at 2.08 Å) [MgF₆ octahedron, angles 87 to 96°]", "F1": "2 Mg at 1.94 Å (180° apart) and 4 Ba at 3.25 Å", "F2": "2 Mg at 2.08 Å (174° apart) and 3 Ba (2 at 3.00 and 1 at 3.25 Å)", "F3": "1 Mg at 1.93 Å and 3 Ba (2 at 2.64 and 1 at 2.78 Å)"}, "shortest_distances_of_other_pairs_Å": {"Ba–Mg": 3.62, "Mg–Mg": 3.88}, "lowest_mixture_of_other_formulas": [{"formula": "Ba2Mg3F10", "space_group": "C2/m", "share_of_atoms": 0.833, "formation_energy_eV_per_atom": -3.988, "structure_is_from": "the Materials Project"}, {"formula": "BaF2", "space_group": "Fm-3m", "share_of_atoms": 0.167, "formation_energy_eV_per_atom": -4.183, "structure_is_from": "the Materials Project"}], "energy_above_that_mixture_meV_per_atom": 12}, "measured": ["Measured on BaMgF4 (Cmc21): density 4.5 g/cm³.", "Measured on MgBaF4 (orthorhombic, Cmc21): density 4.539 g/cm³ (293 K, X-ray density).", "Measured on BaMgF4 (Cmc21): optical gap 9.5 eV (absorption onset from transmission and excitation spectra).", "Measured on BaMgF4 (Cmc21): volume 14.44 Å³/atom (100 K, diffraction).", "Measured on BaMgF4 (Cmc21): volume 14.53 Å³/atom (250 K, diffraction).", "Measured on BaMgF4 (Cmc21): volume 14.50 Å³/atom (200 K, diffraction)."], "structure": {"cell": {"a": 4.153, "b": 14.263, "c": 5.751}, "sites": [["Ba", "4c", 0, 0.3563, 0.25], ["Mg", "4c", 0, 0.0914, 0.25], ["F", "4a", 0, 0, 0], ["F", "4c", 0, 0.5843, 0.25], ["F", "8f", 0, 0.1869, 0.0114]], "relaxed_in": "r²SCAN", "before_relaxation": {"source": "a calculated one from the Materials Project", "space_group": "Cmcm", "cell": {"a": 4.162, "b": 14.204, "c": 5.766}, "sites": [["Ba", "4c", 0, 0.358, 0.25], ["Mg", "4c", 0, 0.0918, 0.25], ["F", "4a", 0, 0, 0], ["F", "4c", 0, 0.5831, 0.25], ["F", "8f", 0, 0.1872, 0.0122]]}}, "notes_on_the_results": {"notes": ["Through its 13 F, Ba shares faces with 4 Ba and 6 Mg, edges with 4 Ba and 1 Mg, and corners with 6 Ba. Through its 6 F, Mg shares faces with 6 Ba, an edge with 1 Ba, and corners with 4 Mg (Mg–F–Mg 174 to 180°).", "Another structure of this formula, a measured one (COD 2104451) in space group Cmc2_1, lies 8 meV per atom below the crystal. That structure has a formation energy of −4.017 eV per atom and 14.5 Å³ per atom, and is listed with 12 atoms in its primitive cell. On its own mesh of k-points, that structure's gap is 8.0 eV in r²SCAN.", "The relaxed crystal is itself among the listed phases, one from the Materials Project, and the Materials Project or the COD lists a sample in its space group.", "No moments survive from a start with parallel spins.", "The band gap is direct, at Γ."]}, "run_times": {"relaxation_and_ground_state": ["r²SCAN single point, 2 runs (12 atoms): 11 s (48 k-points, spin-polarised) and 12 s (216 k-points) on 4 vCPUs (AMD EPYC).", "r²SCAN relaxation (12 atoms, 48 k-points, 5 steps): 10 s on 4 vCPUs (AMD EPYC).", "r²SCAN single point with band energies, 2 runs (12 atoms, 48 k-points): 7 s (bands at 14 k-points) and 10 s (bands at 82 k-points) on 4 vCPUs (AMD EPYC).", "Together these used 3.3 vCPU-minutes."]}}